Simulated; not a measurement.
{"formula": "Sc2O3", "space_group": "Ia-3", "property": "point defect", "of": {"defect": "Mg on Sc's site", "site": ["Sc", "24d", 0.2859, 0, 0.25]}, "method": {"name": "HSE06 supercell at one k-point, with the atoms relaxed from where r²SCAN left them after a search in PBEsol, and corrected for its size, with r²SCAN's changes of energy in a larger supercell of 160 atoms", "program": "VASP 6.6.1, with our DFT code for the band gap and the permittivities, and pydefect 0.10.1 for the correction", "known_error": "Only two deep acceptors' levels were checked, which were 0.06 and 0.13 eV deeper than measured; it binds localised holes less deeply than our study in r²SCAN, by up to 2 eV in the widest gaps; those tests had no larger supercell and no relaxation in the hybrid."}, "notes": ["This Mg has no valence electron left to give once the defect's charge is −1, so at +1 the further holes are on the host's atoms, some of which may have formed a new bond. Only the nearest neighbours are listed, so longer bonds may be left out. An element's sites are numbered in the order in which the structure lists them.", "The remaining notes are on the crystal's structure and ground state.", "The gap in r²SCAN is typically 20 to 30% too narrow, by our tests."], "caution": "Some of these results are doubtful; see the notes after them.", "values": {"host_band_gap_eV": 5.72, "stable_charges": [1, -1], "transition_levels": [{"charges": "+1/-1", "above_valence_band_eV": 1.05, "below_conduction_band_eV": 4.67}]}, "structure": {"cell": {"a": 9.836}, "sites": [["Sc", "8a", 0, 0, 0], ["Sc", "24d", 0.2859, 0, 0.25], ["O", "48e", 0.0955, 0.1415, 0.6312]], "relaxed_in": "r²SCAN", "starting_structure": "a measured one from the Crystallography Open Database"}, "ground_state": {"method": "r²SCAN", "program": "our DFT code", "energy_above_hull_meV_per_atom": 0, "magnetic_order": "none"}, "notes_on_the_results": {"notes": ["Charges from +3 to −1 were calculated, in a supercell of 80 atoms whose images lie 9.8 Å apart. There, at one mean-value k-point, away from Γ, VASP relaxed 35 defect structures with PBEsol, and then, with r²SCAN, the best at each charge that the defect held. A relaxation stops, often at its first step in the second functional, once it is predicted to gain under 4 meV more in the first or 8 meV in the second, and that gain is counted. One that runs out of steps may have up to 50 meV left. The size correction (after Kumagai and Oba) uses a static permittivity of 15.6. Each of two sites of Sc had its own search through the charges. The numbers here are for the site Sc2, on which the defect costs least in r²SCAN, to within 0.05 eV, at a charge of 0.", "VASP then relaxed the perfect cell and four of the defect's structures in HSE06, on the same lattice. The perfect cell's atoms moved by up to 0.01 Å, which gained 0.01 eV, and the defect's structures were given the same moves beforehand. The valence-band top is the perfect cell's highest level, moved by r²SCAN's step from its k-point to the true top. The gap of 5.72 eV is HSE06's by our DFT code on r²SCAN's structure, plus the 0.02 eV by which relaxing widened it at the cell's k-point.", "With r²SCAN, VASP also relaxed the states that are stable or nearly so in a larger supercell, of 160 atoms whose images lie 13.9 Å apart, and corrected them likewise. That changed their energies by +0.02 eV at +1, −0.01 eV at 0 and +0.03 eV at −1. HSE06 wasn't run in that cell, and its energies at those charges are given the same changes.", "As the Fermi level rises through the gap, the defect's charge goes from +1 to −1. (+1/−1) lies 1.05 eV above the valence-band top and 4.67 eV below the conduction-band bottom. It takes more than one electron at once (negative U), and there the charge 0 lies 0.23 eV higher.", "Counting from the valence-band top, the study from r²SCAN's energies, in HSE06's gap of 5.70 eV on r²SCAN's structure, has (+1/0) unsettled at 0.71 eV; (0/−1) at 1.07 eV. That study's energy at a charge of 0 isn't plain r²SCAN's, whose self-interaction tends to spread a carrier. The trapped hole's energy is taken from its orbital, as calculated in the same structure without that carrier.", "At a charge of −1, it has 6 O at 2.07 to 2.19 Å, where Sc had 6 O at 2.08 to 2.16 Å. At a charge of +1, it has 6 O at 2.04 to 2.11 Å, where Sc had 6 O at 2.08 to 2.16 Å.", "The defect's own relaxation in HSE06 gained 0.03 eV at +1, 0.43 eV at 0 and 0.01 eV at −1. With self-interaction taken out, the study in r²SCAN traps a hole 1.07 eV from the valence-band top, at a charge of 0. Methods can differ by half an eV or more on such a carrier, even on one structure.", "The following capture's numbers are only for information, and aren't settled, since one of its two states isn't counted as stable. At a charge of 0 the defect can capture an electron from the conduction-band bottom, which frees 4.89 eV. The atoms then move, by 2.1 amu^½ Å in mass-weighted distance, and give 1.30 eV to phonons, so the emission peaks at 3.59 eV. Of that relaxation, 0.31 eV is the correction for the cell's size, mostly for the ions' polarisation beyond it. The motion and its forces are only those within the cell. By the forces that set off that motion, the phonons' mean energy is 58 meV, and so the Huang–Rhys factor is 22. That makes the band 0.65 eV wide at half its height in the cold, and 0.72 eV at 300 K. The two states' parabolas cross 2.5 eV up, which is the classical barrier to capture without light. Any error in HSE06's gap passes into these energies. This capture is at the level (0/−1), 0.82 eV above the valence-band top and 4.89 eV below the conduction-band bottom. That isn't among the levels above, since the state at a charge of 0 misses being stable by 0.23 eV where it comes nearest. In that state, with one unpaired electron and 67% of the atoms' spin on one O, it has 5 O at 1.98 to 2.13 Å, where Sc had 6 O at 2.08 to 2.16 Å (of which 1 O is now 2.53 Å away).", "The levels on the other site are only for information, and are from r²SCAN's energies in the first supercell, counted from HSE06's valence-band top. On Sc1 it costs 0.08 eV less in mid-gap, and has (+1/0) unsettled at 0.15 eV; (0/−1) at 0.86 eV.", "HSE06 often makes so wide a gap too narrow, by a few tenths of an eV or, in the widest, by over 2 eV, so levels may lie further from one edge or both than is given, and one just inside the true gap may be missed.", "The remaining notes are on the crystal's structure and ground state.", "Only estimates put some other structures of this formula higher, so one may still be lower. They rest partly on a stored DFT result in ABINIT's r²SCAN, shifted by a fit to the scale of our DFT code's r²SCAN, and partly on a structure that a learned potential relaxed, and DFT didn't."]}, "run_times": {"this_property": ["Our DFT code, r²SCAN single point (40 atoms, 3×3×3 k-mesh): 9 s on 4 vCPUs (AMD EPYC).", "Our DFT code, HSE06 single point with band energies (40 atoms, 3×3×3 k-mesh, bands at 3 k-points): 2.1 min on 16 vCPUs (AMD EPYC).", "Our DFT code, r²SCAN single point with band energies (40 atoms, 4×4×4 k-mesh, bands at 4 k-points): 6 s on 16 vCPUs (AMD EPYC).", "Our DFT code, r²SCAN DFPT Γ-point phonons, permittivity and Born charges with their ground state (40 atoms, 3×3×3 k-mesh, further k-points of its own for the field's response): 77 s on 16 vCPUs (AMD EPYC).", "pydefect, finite-size charge corrections, 53 runs: 2 to 4 s each on 4 vCPUs, summing to 2.0 min.", "Its runs, timed or not, include those on the perfect crystal, and the semilocal search for the defect's structures."]}}